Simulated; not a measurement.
{"formula": "CaSn4Se6", "space_group": "P1", "property": "spin–orbit splittings at the band edges", "method": {"name": "r²SCAN with spin–orbit coupling", "program": "dft", "known_error": "In our tests on 11 semiconductors with no atom heavier than tellurium, r²SCAN's split-off energies were typically 5% under the measured ones (in Carrier and Wei, arXiv:cond-mat/0403409), while its gaps are usually too narrow, and its spin splittings have had only one test against measurement (Sakano et al., arXiv:1205.3005)."}, "notes": ["The bands, and so the gap, were made self-consistent with spin–orbit coupling, with no atom moved.", "Coordinates of k are in the reciprocal axes of the conventional cell."], "caution": "The crystal's structure or ground state is in some doubt; see the notes after the results.", "values": {"r²SCAN_gap_without_the_coupling_eV": 0.57, "r²SCAN_gap_with_the_coupling_eV": 0.52, "valence_top_at": "near k = (−0.49, 0.41, 0.08)", "conduction_bottom_at": "near k = (−0.14, 0.08, 0.31)", "valence_spin_splitting_meV": 63, "conduction_spin_splitting_meV": 50}, "structure": {"cell": {"a": 6.044, "b": 6.057, "c": 9.244, "alpha": 96.78, "beta": 110.47, "gamma": 92.47}, "sites": [["Ca", "1a", 0, 0, 0], ["Sn", "1a", 0.1033, 0.4103, 0.3163], ["Sn", "1a", 0.3164, 0.9596, 0.6809], ["Sn", "1a", 0.628, 0.8742, 0.2767], ["Sn", "1a", 0.7491, 0.5064, 0.6634], ["Se", "1a", 0.1097, 0.86, 0.3183], ["Se", "1a", 0.3076, 0.4304, 0.6344], ["Se", "1a", 0.5123, 0.0614, 0.0078], ["Se", "1a", 0.6843, 0.3467, 0.3747], ["Se", "1a", 0.7865, 0.932, 0.6579], ["Se", "1a", 1.0043, 0.488, 0.9379]], "relaxed_in": "r²SCAN+rVV10", "starting_structure": "a calculated one from the Alexandria database"}, "ground_state": {"method": "r²SCAN+rVV10", "program": "dft", "energy_above_hull_meV_per_atom": 118, "magnetic_order": "none"}, "notes_on_the_results": {"notes": ["Without the coupling, neither edge is a threefold level that lies clear of the other bands, so no split-off energy is given.", "Spins at the valence edge: the band's two branches lie 63 meV apart. The edge lies 0.105 Å⁻¹ from the zone-boundary point k = (0.5, −0.5, 0), where time reversal makes them meet, and 57 meV higher than the band there. The mean of the two branches is higher at the edge too, and without the coupling the edge already lies 0.09 Å⁻¹ from that point. So it has been moved by something besides the splitting, and no linear coefficient describes it. Close to that point the band's branches part by 2αk, with α of 0.48 eV Å roughly along [1 2 0], 0.33 roughly along [3 −1 1], and next to nothing at right angles to both, which doesn't count as the edge's.", "Spins at the conduction edge: the band's two branches lie 50 meV apart, with their spins roughly along [2 3 0]. The edge is a valley away from the k-points at which time reversal makes them meet, so it has no linear coefficient. Of such points the band comes nearest to the edge at the zone-boundary point k = (0, 0.5, 0), 83 meV higher, near which its branches part by 2αk, with α of 0.38 eV Å roughly along [1 3 2], 0.21 roughly along [0 3 −2], and next to nothing at right angles to both.", "The remaining notes are on the crystal's structure and ground state.", "At its size, the gap in r²SCAN+rVV10 is typically 20 to 40% too narrow, by our tests, and can be under half the real one."]}, "run_times": {"this_property": ["r²SCAN single point (11 atoms, 36 k-points): 17 s on 4 vCPUs (AMD EPYC).", "r²SCAN single point (11 atoms, 144 k-points): 15 s on 16 vCPUs (AMD EPYC).", "r²SCAN single point with band energies, 5 runs (11 atoms, 75 k-points): from 11 s (bands at 15 k-points) to 48 s (bands at 261 k-points) on 16 vCPUs (AMD EPYC), summing to 1.9 min.", "r²SCAN+SOC single point with band energies (11 atoms, 60 k-points, with a search for the band edges over many further k-points): 93 s on 16 vCPUs (AMD EPYC).", "Together these used 61 vCPU-minutes."]}}